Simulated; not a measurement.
{"formula": "Bi2O2Se", "space_group": "I4/mmm", "property": "electronic permittivity and Born charges", "method": {"name": "HSE06 perturbation theory, with the ions held, on the structure from r²SCAN", "program": "dft", "known_error": "In our tests of HSE06 on 19 crystals without moments, the electronic permittivity was typically 2% from the measured one, and at worst 35% too low."}, "notes": ["The indices and the reflectance, at normal incidence, hold well below the gap and above the vibrations, and the polarisability is by Clausius and Mossotti's relation. A single permittivity is a mean over directions, and the single index and the reflectance follow from the mean electronic permittivity. The principal indices are listed lowest first, and the birefringence is their spread.", "Tensors have x along a and y in the plane of a and b, and a Born tensor is that of the atom at its site's listed position, with a row for each direction of the field.", "The structure's stability wasn't tested in HSE06.", "The values leave out spin–orbit coupling.", "The remaining notes are on the crystal's structure and ground state.", "Without spin–orbit coupling, the gap in r²SCAN of a compound of Pb, Bi or Po can be far wider than the real one, as it is in PbTe and Bi₂Te₃.", "With spin–orbit coupling a gap in r²SCAN is usually too narrow, so it needn't be nearer the real one than the gap without."], "caution": "Some of these results are doubtful; see the notes after them.", "values": {"electronic_permittivity": 10.4, "refractive_index": 3.23, "principal_refractive_indices": [2.961, 3.349, 3.349], "birefringence": 0.388, "reflectance_below_the_gap": 0.277, "electronic_polarisability_Å3_per_formula_unit": 16.8, "electronic_permittivity_tensor": [[11.2, 0, 0], [0, 11.2, 0], [0, 0, 8.77]], "born_charges_e": [{"site": "Bi", "mean": 5.91, "tensor": [[6.13, 0, 0], [0, 6.13, 0], [0, 0, 5.48]]}, {"site": "O", "mean": -3.98, "tensor": [[-4.01, 0, 0], [0, -4.01, 0], [0, 0, -3.93]]}, {"site": "Se", "mean": -3.85, "tensor": [[-4.23, 0, 0], [0, -4.23, 0], [0, 0, -3.09]]}]}, "measured": ["Measured: electronic permittivity 13.3 (single crystal, in the basal plane, infrared reflectivity fit)."], "structure": {"cell": {"a": 3.893, "c": 12.287}, "sites": [["Bi", "4e", 0, 0, 0.3524], ["O", "4d", 0, 0.5, 0.25], ["Se", "2a", 0, 0, 0]], "relaxed_in": "r²SCAN", "starting_structure": "a calculated one from the Materials Project"}, "ground_state": {"method": "r²SCAN", "program": "dft", "energy_above_hull_meV_per_atom": 0, "magnetic_order": "none"}, "notes_on_the_results": {"notes": ["Where the gap without exact exchange is narrow or closed, as it is here, HSE06's electronic permittivity can be far off. In our test on PbS, as HSE06 relaxed it, it was 24% too low."]}, "run_times": {"this_property": ["HSE06 single point (5 atoms, 75 k-points): 10 s on 16 vCPUs (Intel Xeon).", "HSE06 DFPT permittivity and Born charges with their ground state (5 atoms, 75 k-points, 1,008-point k-mesh for the field's response in a reduced basis, 3×3×3 k-mesh for the exact exchange in that response): 5.6 min on 32 vCPUs (Intel Xeon).", "Together these used 3.0 vCPU-hours."]}}